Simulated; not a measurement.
{"formula": "Pd8SbSe2", "space_group": "C2/m", "property": "optical response and colour of a metal", "method": {"name": "r²SCAN", "program": "dft", "known_error": "In our tests on 21 metals, its reflectance near 633 nm missed the measured one by 4 percentage points in the median, but by 19 to 28 in copper, TiN and AuAl₂, and in an earlier test by 38 in VN."}, "notes": ["The spectrum is that of independent particles, without local fields or spin–orbit coupling. The free electrons' damping isn't calculated, but taken as 0.1 eV. The transitions between bands are smeared by 0.1 eV, and their lifetimes, which would smooth peaks and dips, are left out.", "A reflectance is a flat surface's at normal incidence, and the colour is that of its mirror reflection in daylight. They and ε are means over polarisations. The film is free-standing and has that mean ε, and the sunlight is AM1.5G. The sphere is far smaller than the wavelength, and a value for a range is a mean over photon energy.", "The lowest plasmon is taken as the first energy at which ε₁ rises through zero with an ε₂ under 2, or under 5 if that zero is sharp."], "values": {"unscreened_plasma_energy_of_free_electrons_eV": 3.15, "least_unscreened_plasma_energy_over_polarisations_eV": 2.74, "polarisation_of_plasmon_and_onset": "in the direction in which the crystal conducts best", "lowest_plasmon_eV": null, "interband_onset_eV": null, "reflectance_percent": {"450 nm": 50, "550 nm": 55, "633 nm": 60, "650 nm": 61}, "permittivity_at_633_nm": {"ε1": -6.2, "ε2": 16}, "interband_ε2": {"0.5 eV": 87, "0.75 eV": 61, "1 eV": 55, "1.25 eV": 39, "1.5 eV": 27, "2 eV": 15, "3 eV": 11, "5 eV": 5.3}, "plasmonic_quality_−ε1/ε2_at_633_nm": 0.39, "colour_CIELAB": {"L*": 79, "a*": 1, "b*": 5, "C*": 6}, "sunlight_absorbed_by_an_opaque_piece_percent": 37, "daylight_through_a_10_nm_film_percent": 29, "width_of_hyperbolic_range_eV": 0.0, "absorption_of_a_small_sphere_in_water_um2_per_um3": {"400 to 700 nm": 19, "700 to 1350 nm": 4.2}, "mean_interband_ε2_from_800_to_2500_nm": 51}, "structure": {"cell": {"a": 14.956, "b": 4.078, "c": 6.249, "beta": 109.43}, "sites": [["Pd", "4i", 0.0908, 0, 0.46], ["Pd", "4i", 0.1808, 0, 0.9434], ["Pd", "4i", 0.3635, 0, 0.7966], ["Pd", "4i", 0.4593, 0, 0.2615], ["Sb", "2a", 0, 0, 0], ["Se", "4i", 0.3092, 0, 0.3437]], "relaxed_in": "r²SCAN", "starting_structure": "a calculated one from the Alexandria database"}, "ground_state": {"method": "r²SCAN", "program": "dft", "energy_above_hull_meV_per_atom": 59, "magnetic_order": "none"}, "notes_on_the_results": {"notes": ["The free electrons' plasma energy is 3.15 eV (3.5 nearly perpendicular to the ab plane, 3.1 along b and 2.7 at 7° from a). The plasmon is given for light polarised in the direction in which the crystal conducts best. That polarisation's ε₁ first rises through zero at 5.38 eV, but with an ε₂ of 4.8 that is too damped to count as a plasmon. With such a loss a zero counts only if its width is under a fifth of its energy, and this one's width is 4.83 eV. That polarisation has no plasmon up to 24 eV.", "For light polarised in the direction in which the crystal conducts best, the ε₂ of the transitions between bands is already over 1 at 0.3 eV, the lowest energy that is looked at, so no onset is given.", "At 633 nm, by axis, ε is −12 + 14i at 31° from c, −3.6 + 16i along b and −2.6 + 18i at 11° from a. Depending on the polarisation, the reflectance runs from 55 to 69%, a contrast of 14 points.", "The absorption of a small sphere of it in water has no strong, clear peak between 0.5 and 5 eV, but rises to 69 μm² per μm³ by 5 eV. The sphere's plasmon needs ε₁ near −3.5 and a small ε₂.", "From 0.48 eV to 1.20 eV, ε₁ is negative for one polarisation and positive for another, and that is the widest of several such stretches. But to count as hyperbolic it has to be larger in size than ε₂ in both, and no such range is 0.05 eV wide. Within that stretch it comes nearest at 0.94 eV, where ε is −18 + 73i perpendicular to the ab plane and 11 + 43i along a."]}, "run_times": {"this_property": ["r²SCAN single point with independent-particle optics (11 atoms, 405 k-points, 191 bands, k·p interpolation between the k-points): 3.2 min on 16 vCPUs (Intel Xeon)."]}}